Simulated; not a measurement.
{"formula": "IrPd2Pt6", "space_group": "C2/m", "property": "orbital make-up of the electronic states", "method": {"name": "r²SCAN, with Löwdin's projections of the states", "program": "our DFT code", "known_error": "In our tests on 61 crystals, our DFT code and VASP agreed within 0.05 eV on a centre and 1 point on a share nine times in ten, but another choice of orbitals often changes a share by 10 to 60% of itself, and typically moves a centre by 0.1 eV, or by 0.3 for an early metal's d and 0.7 for a metal's p."}, "notes": ["Our DFT code projects the states on free atoms' orbitals, made orthogonal by Löwdin's method, and our own script averages over energy, so counts and shares are approximate.", "The values leave out spin–orbit coupling."], "caution": "The crystal's structure or ground state is in some doubt; see the notes after the results.", "structure": {"cell": {"a": 14.382, "b": 2.77, "c": 8.333, "beta": 125.18}, "sites": [["Ir", "2a", 0, 0, 0], ["Pd", "4i", 0.3341, 0, 0.9997], ["Pt", "4i", 0.0014, 0, 0.6698], ["Pt", "4i", 0.3331, 0, 0.3323], ["Pt", "4i", 0.336, 0, 0.6727]], "relaxed_in": "r²SCAN", "starting_structure": "a calculated one from the Alexandria database"}, "values": {"filled_shells": null, "shares_at_the_fermi_level_percent": null}, "ground_state": {"method": "r²SCAN", "program": "our DFT code", "energy_above_hull_meV_per_atom": 56, "magnetic_order": "ferromagnetic", "kind_of_order_is_decided_in_this_method": false}, "notes_on_the_results": {"notes": ["A run for this analysis departs from the ground state's: a moment differs by 0.22 μB. So one of the two isn't converged, or they are in different states. For that reason its figures, which follow, don't count as the crystal's values. Filled states per atom, of the shells that this analysis covers, with their centre, and in brackets their mean energies around the 10% and the 90% mark: Ir 5d, 7.9 electrons at −3.19 eV (−6.03 to −0.41); Pd 4d, 9.2 electrons at −2.97 eV (−5.45 to −0.66); Pt 5d, 8.9 electrons at −3.47 eV (−6.16 to −0.69). Energies are from the Fermi level, and states are counted down to −12 eV. A shell may have gaps between its marks, and a little weight in a distant band can pull either one far out.", "A run for this analysis departs from the ground state's: a moment differs by 0.22 μB. So one of the two isn't converged, or they are in different states. For that reason its figures, which follow, don't count as the crystal's values. States at the Fermi level, per eV and per atom of each element: Ir 5d 2.307, Pd 4d 1.432 and Pt 5d 1.578. So the states there are 15% Ir 5d, 19% Pd 4d, 62% Pt 5d and 4% in other orbitals. All the states, of both spins, per eV and atom: 1.697 at the Fermi level. Below it they average 1.643 over 0.3 eV and 1.293 over 1.5 eV, and above it 1.351 and 0.618. Within 1.5 eV of the Fermi level, and averaged over about 0.1 eV, that density is highest (1.70) at the Fermi level. It is lowest (0.26) at +1.40 eV.", "The remaining notes are on the crystal's structure and ground state.", "The magnetic order is undecided, since the lowest states are too close to rank with confidence. DFT often gives a metal weak moments that the real one lacks, so this one's may not be real.", "The moments vanish in a run with spin–orbit coupling, so the magnetic order that is given may exist only without it."]}, "run_times": {"this_property": ["Our DFT code, r²SCAN single point with density of states (9 atoms, 13×13×13 k-mesh, 25×25×25 k-mesh for the density of states, spin-polarised): 8.0 min on 16 vCPUs (AMD EPYC).", "Our DFT code, r²SCAN single point with density of states (9 atoms, 20×20×20 k-mesh, 25×25×25 k-mesh for the density of states, spin-polarised): 11 min on 32 vCPUs (AMD EPYC).", "Together these used 8.0 vCPU-hours."]}}